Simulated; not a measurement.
{"formula": "CaSc2S4", "space_group": "Fd-3m", "property": "spin–orbit splittings at the band edges", "method": {"name": "r²SCAN with spin–orbit coupling", "program": "dft", "known_error": "In our tests on 11 semiconductors with no atom heavier than tellurium, r²SCAN's split-off energies were typically 5% under the measured ones (in Carrier and Wei, arXiv:cond-mat/0403409), while its gaps are usually too narrow, and its spin splittings have had only one test against measurement (Sakano et al., arXiv:1205.3005)."}, "notes": ["The bands, and so the gap, were made self-consistent with spin–orbit coupling, with no atom moved.", "The crystal has an inversion, which with time reversal keeps every level twofold, so no band's spins are split.", "The remaining notes are on the crystal's structure and ground state.", "The gap in r²SCAN is typically 20 to 30% too narrow, by our tests."], "structure": {"origin_choice": 2, "cell": {"a": 11.017}, "sites": [["Ca", "8a", 0.125, 0.125, 0.125], ["Sc", "16d", 0.5, 0.5, 0.5], ["S", "32e", 0.2643, 0.2643, 0.2643]], "relaxed_in": "r²SCAN", "starting_structure": "a guess, made by putting other elements into another crystal's structure, and relaxing or resizing it with learned potentials"}, "values": {"r²SCAN_gap_without_the_coupling_eV": 2.32, "r²SCAN_gap_with_the_coupling_eV": 2.3, "valence_top_at": "Γ", "conduction_bottom_at": "Γ", "valence_split_off_energy_eV": 0.087, "valence_spin_splitting_meV": 0, "valence_spin_splitting_coefficient_α_eV_Å": 0, "conduction_spin_splitting_meV": 0, "conduction_spin_splitting_coefficient_α_eV_Å": 0}, "ground_state": {"method": "r²SCAN", "program": "dft", "energy_above_hull_meV_per_atom": 75, "magnetic_order": "none"}, "notes_on_the_results": {"notes": ["Without the coupling, the valence edge at Γ is a threefold level. With it, the edge there is fourfold, counting spins, and a twofold level lies 87 meV lower, which is the split-off energy.", "Without the coupling, the conduction edge isn't a threefold level that lies clear of the other bands, so it gets no split-off energy.", "The remaining notes are on the crystal's structure and ground state.", "The crystal lies 75 meV per atom above another structure of this formula, a measured one (COD 2106988) in space group Pnma."]}, "run_times": {"this_property": ["r²SCAN+SOC single point with band energies (14 atoms, 3×3×3 k-mesh, with a search for the band edges over many further k-points): 7 s on 16 vCPUs (Intel Xeon)."]}}